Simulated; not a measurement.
{"formula": "La5Sn3I", "space_group": "P6_3/mcm", "property": "electric field gradients and quadrupole couplings", "method": {"name": "r²SCAN", "program": "dft", "known_error": "In our tests on 74 crystals, none a known magnet or with a U, 83 quadrupole couplings lay typically 10% from the measured ones, but small ones can be far off, and in four salts with nearly degenerate d orbitals Fe's Mössbauer splittings were mostly 1.6 to 3 times too large."}, "notes": ["The gradients are for atoms at rest. Vzz is the tensor's principal value of largest size. A coupling is the size of eQVzz/h, for the isotope's tabulated quadrupole moment Q (Stone, IAEA, INDC(NDS)-0833, 2021). A site's number counts its element's sites in the structure's order.", "Spin–orbit coupling is left out, which can move the gradients at and beside Sn and I. In our tests it moved some heavy elements' by next to nothing, and Bi's in Bi₂Se₃ by over half.", "The gradients are those of the magnetic state, whose order, uneven filling of the orbitals or slight distortion can give a site a gradient or an asymmetry that the structure's symmetry forbids. Where it makes a site's atoms differ, the largest is given. An NQR line leaves out the hyperfine field of that order, which would split it.", "The remaining notes are on the crystal's structure and ground state.", "r²SCAN can give a metal moments that are too large, or that the real one lacks, and can choose the wrong order."], "caution": "Some of these results are doubtful; see the notes after them.", "structure": {"cell": {"a": 9.794, "c": 7.164}, "sites": [["La", "4d", "1/3", "2/3", 0], ["La", "6g", 0.278, 0, 0.25], ["Sn", "6g", 0.6151, 0, 0.25], ["I", "2b", 0, 0, 0]], "relaxed_in": "r²SCAN", "starting_structure": "a measured one from the Crystallography Open Database"}, "values": {"sites": {"La1": {"Vzz_1e21_V_per_m2": 5.69, "asymmetry": 0.0, "isotope": "139La", "quadrupole_coupling_size_MHz": 28.4, "highest_NQR_line_MHz": 6.08}, "La2": {"Vzz_1e21_V_per_m2": 5.18, "asymmetry": 0.96, "isotope": "139La", "quadrupole_coupling_size_MHz": 25.8, "highest_NQR_line_MHz": 4.98}, "Sn": {"Vzz_1e21_V_per_m2": 8.22, "asymmetry": 0.11}, "I": {"Vzz_1e21_V_per_m2": -6.63, "asymmetry": 0.0, "Vzz_axis": "along c (towards a neighbouring I)", "isotope": "127I", "quadrupole_coupling_size_MHz": 110, "highest_NQR_line_MHz": 33.1}}}, "ground_state": {"method": "r²SCAN", "program": "dft", "energy_above_hull_meV_per_atom": 0, "magnetic_order": "ferromagnetic"}, "notes_on_the_results": {"notes": ["By Löwdin's projections, I's p orbital along the axis of Vzz holds 1.71 electrons, and the two across it 1.67 each on average. These counts move charge from anions to cations, so they compare only between sites with like neighbours, and to about 0.03 electron. In our tests an imbalance of under 0.2 electron followed the gradient poorly.", "At La1, La2 and Sn, a coarser mesh of k-points may change the gradient by up to a quarter, or by 0.04 × 10²¹ V/m² where it is small.", "Where the asymmetry is near 1, Vzz's sign and axis say little.", "The remaining notes are on the crystal's structure and ground state.", "Its volume ends 5% larger than in the measured structure from which it began, which is beyond the usual error."]}, "run_times": {"this_property": ["r²SCAN single point with electric field gradients, 2 runs (18 atoms, spin-polarised): 90 s (175 k-points) and 96 s (441 k-points) on 16 vCPUs.", "r²SCAN single point (18 atoms, 175 k-points, spin-polarised): 84 s on 16 vCPUs (AMD EPYC).", "Together these used 72 vCPU-minutes."]}}